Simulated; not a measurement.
{"formula": "LaPO4", "space_group": "P2_1/c", "property": "the elastic constants, and the bulk, shear and Young's moduli", "method": {"name": "small strains, starting from the crystal as relaxed in PBE+D3", "program": "our DFT code", "run_in": "PBE+D3", "as_run": ["Our DFT code strained the relaxed crystal, in PBE+D3."], "in_general": "The cell is strained slightly along each independent direction, its atoms are relaxed, and the elastic constants are read from the stresses, in the ground state's own method and magnetic order. The moduli are Hill's means for a dense polycrystal at 0 K. They say how a perfect crystal gives at first, and nothing of when it yields or breaks. Our DFT code, VASP or ABINIT gives the forces and stresses, and our own scripts fit the constants to them. Outside our DFT code they also relax the atoms, and they correct VASP's stress for its cutoff."}, "notes": ["Our DFT code strained the relaxed crystal, in PBE+D3."], "structure": {"cell": {"a": 6.51, "b": 7.096, "c": 8.294, "beta": 126.36}, "sites": [["La", "4e", 0.1819, 0.1596, 0.2824], ["P", "4e", 0.3088, 0.6632, 0.1961], ["O", "4e", 0.1173, 0.6683, 0.6191], ["O", "4e", 0.1948, 0.5067, 0.2517], ["O", "4e", 0.3316, 0.6062, 0.0265], ["O", "4e", 0.4154, 0.2138, 0.127]], "relaxed_in": "PBE+D3", "starting_structure": "a measured one from the Crystallography Open Database"}, "values": {"bulk_modulus_in_GPa": 111, "shear_modulus_in_GPa": 51, "Young's_modulus_in_GPa": 132}, "notes_on_the_results": {"notes": ["Elastic constants in GPa (atoms relaxed under strains of about 1%, x along a and y in the plane of a and b): C₁₁ = 238, C₁₂ = 70.6, C₁₃ = 67.8, C₂₂ = 198, C₂₃ = 66.8, C₃₃ = 174, C₄₄ = 45.2, C₅₅ = 42.6, C₆₆ = 44.7, C₁₅ = −2.6, C₂₅ = −16.2, C₃₅ = −15.5, C₄₆ = −11.7.", "A polycrystal, by Hill's mean: bulk modulus 111 GPa, shear modulus 50.9 GPa, Young's modulus 132 GPa, Poisson's ratio 0.30."]}, "run_times": {"this_calculation": ["Our DFT code, PBE+D3 relaxation in a fixed cell for the elastic constants, 9 runs (24 atoms, 60 k-points): from 6 s (1 step) to 1.7 min (6 steps) on 16 vCPUs, summing to 7.0 min."]}}